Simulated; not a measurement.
{"formula": "ZnAl2Te4", "space_group": "I-4", "property": "surface energy and band edges", "of": {"face": "(1 1 0)", "termination": "half a plane of AlTe2, with Te at 2.01 Å beneath it as cut"}, "method": {"name": "r²SCAN+rVV10 on a slab, with HSE06 for the band edges that are marked so", "program": "dft", "known_error": "In our tests on ten faces, ionisation energies were on average 0.4 eV off in HSE06 and 0.8 in r²SCAN, and up to 1.1 and 1.7 too low (MgO), and seven faces' affinities 0.3 and 0.4 eV off on average, and up to 0.9 and 1.2; the surface energy is untested."}, "notes": ["The band edges are the crystal's own, and leave out the face's states in the gap.", "The cut leaves half of one plane on each side, and a face that ends in a whole plane can have very different values.", "The cut breaks 4.0 Al–Te (2.63 Å) and 2.0 Zn–Te (2.65 Å) bonds per nm², for the two new faces together.", "The slab is bare and stoichiometric. A learned potential (PET-OMat) chose its cut and starting positions, from which r²SCAN+rVV10 relaxed it, with its middle held. A reconstruction may have been missed.", "The remaining notes are on the crystal's structure and ground state.", "The gap in r²SCAN+rVV10 is typically 20 to 30% too narrow, by our tests.", "With spin–orbit coupling a gap in r²SCAN+rVV10 is usually too narrow, so it needn't be nearer the real one than the gap without."], "caution": "Some of these results are doubtful; see the notes after them.", "structure": {"cell": {"a": 6, "c": 11.829}, "sites": [["Zn", "2a", 0, 0, 0], ["Al", "2b", 0, 0, 0.5], ["Al", "2c", 0, 0.5, 0.25], ["Te", "8g", 0.2349, 0.2617, 0.6328]], "relaxed_in": "r²SCAN+rVV10", "starting_structure": "a calculated one from the Materials Project", "slab": {"atoms": 84, "thickness_A": 25.5, "surface_cell": {"a": 8.48, "b": 11.83, "gamma": 90.0}}}, "values": {"surface_energy_J_per_m2": 0.64, "ionisation_energy_eV": 6.0, "electron_affinity_eV": 3.96, "ionisation_energy_hse06_eV": 6.25, "electron_affinity_hse06_eV": 3.81, "gap_at_face_eV": 1.3, "filled_surface_states_above_valence_top_eV": 0.55, "empty_surface_states_below_conduction_bottom_eV": 0.2, "tensile_surface_stress_averaged_over_directions_N_per_m": 0.3, "outer_atoms_move_out_from_slab_middle_A": {"Te": {"least": -0.05, "greatest": 0.05}, "Al": -0.54}}, "ground_state": {"method": "r²SCAN+rVV10", "program": "dft", "energy_above_hull_meV_per_atom": 0, "magnetic_order": "none"}, "notes_on_the_results": {"notes": ["Relaxing moves Te atoms by up to 1.2 Å, so the values are of a face that has rearranged, and may no longer end as it was cut.", "The values leave out spin–orbit coupling, which takes the crystal's gap from 2.05 to 1.78 eV, and can move both band edges.", "Another cut of this face gives 0.61 J/m², as the mean of its two sides.", "Another cut of this face, which the learned potential puts about as low or lower, wasn't calculated to the end or failed a check."]}, "run_times": {"this_property": ["The learned potential PET-OMat, first guess at the structure, which DFT may not use (7 atoms): 9 s on 4 vCPUs (AMD EPYC).", "The learned potential PET-OMat, screening and relaxations of candidate slabs, 4 runs (at most 128 atoms): from 41 s (1 face) to 6.2 min (14 faces) on 16 vCPUs, summing to 9.7 min.", "r²SCAN+rVV10 single point, 28 runs: from 11 s (14 atoms, 36 k-points) to 5.5 min (84 atoms, 25 k-points, cell with vacuum) on 16 vCPUs (AMD EPYC), summing to 34 min.", "r²SCAN+rVV10 single point, 7 runs: from 9 s (7 atoms, 72 k-points) to 50 s (7 atoms, 1,024 k-points) on 4 vCPUs, summing to 2.2 min.", "r²SCAN+rVV10 relaxation in a fixed cell, 8 runs (cell with vacuum): from 31 s (28 atoms, 6 k-points, 5 steps) to 2.5 min (84 atoms, 4 k-points, 6 steps) on 16 vCPUs (AMD EPYC), summing to 12 min.", "r²SCAN+rVV10 single point with band energies, 4 runs (cell with vacuum): from 1.7 min (42 atoms, 8 k-points, bands at 18 k-points) to 4.3 min (84 atoms, 9 k-points, bands at 14 k-points) on 16 vCPUs (AMD EPYC), summing to 14 min.", "r²SCAN+rVV10 single point with band energies, 2 runs (7 atoms, bands at 1 k-point): 5 s (32 k-points) and 10 s (4×4×4 k-mesh) on 4 vCPUs (AMD EPYC).", "HSE06 single point with band energies (7 atoms, 4×4×4 k-mesh, bands at 2 k-points): 20 s on 16 vCPUs (AMD EPYC).", "HSE06 single point, 2 runs (cell with vacuum): 12 min (28 atoms, 6 k-points) and 25 min (56 atoms, 2 k-points) on 16 vCPUs.", "HSE06 single point, 2 runs (56 atoms, 4 k-points, cell with vacuum): 44 to 51 min each on 32 vCPUs (AMD EPYC).", "Together these used 80 vCPU-hours.", "These runs were for 8 cuts of its faces together."]}}